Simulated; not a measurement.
{"formula": "Cs2KAlF6", "space_group": "Fm-3m", "property": "effective masses", "method": {"name": "r²SCAN without spin–orbit coupling or phonons, as the bare bands' conductivity masses, averaged over each edge's carriers at 300 K", "program": "The DFT code and BoltzTraP2 26.3.1", "known_error": "We have no test on bands as narrow as its holes', whose masses depend strongly on the functional, and whose real carriers often hop as small polarons, while in our tests the electrons' masses of 12 semiconductors were 8% off HSE06's."}, "notes": ["The distance to the next band is the least at one k-point, among the states within 0.1 eV of the edge.", "The remaining notes are on the crystal's structure and ground state.", "The gap of a halide in r²SCAN is typically 25 to 35% too narrow, by our tests."], "structure": {"cell": {"a": 8.865}, "sites": [["Cs", "8c", 0.25, 0.25, 0.25], ["K", "4a", 0, 0, 0], ["Al", "4b", 0.5, 0.5, 0.5], ["F", "24e", 0.294, 0, 0]], "relaxed_in": "r²SCAN", "starting_structure": "a calculated one from the Materials Project"}, "values": {"electron_mass_mₑ": 0.46, "electron_density_of_states_mass_mₑ": 0.46, "effective_density_of_conduction_states_at_300_K_per_cm3": 7.8e+18, "conduction_bottom_at": "Γ", "distance_to_the_next_conduction_band_eV": 0.78, "hole_mass_mₑ": 27, "hole_density_of_states_mass_mₑ": 45, "effective_density_of_valence_states_at_300_K_per_cm3": 7.6e+21, "valence_top_at": "Γ", "distance_to_the_next_valence_band_eV": 0.0}, "ground_state": {"method": "r²SCAN", "program": "dft", "energy_above_hull_meV_per_atom": 0, "magnetic_order": "none"}, "notes_on_the_results": {"notes": ["Three bands meet at the valence top, to within 5 meV."]}, "run_times": {"this_property": ["r²SCAN single point with band energies, 3 runs (10 atoms, 4×4×4 k-mesh): from 6 s (bands at 20 k-points) to 9 s (bands at 70 k-points) on 4 vCPUs (AMD EPYC), summing to 21 s.", "r²SCAN single point with band energies, 2 runs (10 atoms, 4×4×4 k-mesh, bands at 320 k-points): 8 s each on 16 vCPUs (AMD EPYC).", "BoltzTraP2, band interpolation and Boltzmann transport (10 atoms, 7 bands, 93 irreducible k-points): 6 s on 4 vCPUs (AMD EPYC).", "Together these used 6.1 vCPU-minutes."]}}